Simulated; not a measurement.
{"material": "amorphous SiO₂/largely crystalline HfO₂ with an oxide layer of 75% Y and 25% B", "family": "dipole layers between amorphous silica and largely crystalline hafnia", "design": {"dopant": "Y", "codopant": "B", "share": 25}, "added_cations_1e14_per_cm2": {"B": 1.81, "Y": 5.44}, "method": "Learned potentials made this structure. NEP89 quenched the two films, and PET-MAD relaxed them, and then, with every mass set to 25 u, melted the middle of the stack at 5000 K, held it at 3200 K for 4.5 ps, cooled it to 1400 K in 9 ps and then to 100 K, and relaxed it. r²SCAN at 500 eV (PAW, Γ point, dipole correction) then relaxed it for up to 12 steps, towards 0.12 eV/Å. Atoms tagged 0 stayed where the potentials put them, and those tagged 2 moved as one body. The undoped stacks' and crystalline oxides' values were calculated beforehand in the DFT code, with the same PAW files. A threshold shift is the vacuum step of a blank, which is the same stack with a layer of HfO₂, less this stack's.", "check_against_measurements": "This method missed its check: for six elements, differences between mean shifts were 0.32 V off, where 0.25 was allowed and predicting no change gives 0.44. That supports a large change's direction, and not its size. The other quantities are unchecked. No measured shift was compared for B. Measured with Y alone, in other stacks: −0.14 V for 0.1 nm of its oxide, and −0.22 V for 0.7 nm (Zheng et al., IEEE Transactions on Electron Devices, 2022).", "limits": "There is no silicon channel, gate metal or fixed charge, and the layer was put at the interface by hand. The potentials have no explicit long-range electrostatics. PET-MAD's energies favour large dipoles more than r²SCAN's do, so it probably exaggerates differences between layers. The slab's free faces can set its gap. The melt's height is fixed by an assumed volume for each oxide, which the added thickness mostly repeats.", "note": "This is one small glass. Its step scatters from glass to glass by 0.6 to 1.2 V, depending on the layer, so only the mean of many is a prediction. A state's shares are as the DFT code divides it among the atoms, and another division would give other shares.", "zero_of_the_shifts": "The blank only adds HfO₂ to HfO₂, which should shift nothing, yet its vacuum step lies 0.26 ± 0.05 V from that of the stack with no layer, for an unknown cause. So the zero of these shifts is unsure by about that much, and those from the blank were mostly more negative than the measured ones.", "threshold_shift_of_all_cells_V": {"mean": -0.289, "standard_error": 0.069, "cells": 127, "mean_from_the_stack_with_no_layer": -0.021}, "r2SCAN": {"vacuum_step_hafnia_less_silica_eV": -1.693, "slab_gap_eV": 3.794, "highest_filled_state_shares": {"O": 0.96, "Si": 0.0, "Hf": 0.03, "Y": 0.01, "B": 0.0}, "lowest_empty_state_shares": {"O": 0.41, "Si": 0.0, "Hf": 0.57, "Y": 0.0, "B": 0.02}, "threshold_shift_V": -0.161, "largest_force_left_eV_per_angstrom": 0.055, "dopants": {"B": {"effective_coordination_number": 2.98, "oxygen_bond_angstrom": 1.369, "share_of_its_oxygens_on_Si": 0.0, "share_of_its_oxygens_on_Hf": 0.83}, "Y": {"effective_coordination_number": 5.25, "oxygen_bond_angstrom": 2.269, "share_of_its_oxygens_on_Si": 0.48, "share_of_its_oxygens_on_Hf": 0.64}}, "Si_O_Si_bridges": 42, "oxygens_on_one_Si": 12, "O_O_bonds": 0}, "structure_from_the_learned_potentials": {"cell_angstrom": [10.5, 10.5, 29.0], "elements": "O O O O O O O O O O Si O O Si O Si O Si Si Si O O Si O Si Si O O O O O O O O O Si Si Si Si O O O O Si Si Si Si O O O O O O Si O Si Si Si O Si Si O O O Si O O O O O O O Hf O O Hf O O O Hf Hf O Hf O Hf Hf Hf Hf O Hf O O Hf O O O Hf Hf Hf O O O O O O O O O O O O Hf Hf O Hf Hf O O O Hf O O Hf O O O O O Hf O O O O O O Hf O O Hf O O O O Hf Y O Y O O O Y Y Y O O O O B Y O O O O B", "tags": "00000010100110011001011100111000000101111111001101010010101110101011111111121122221111221121212211222221111222121122121111112121212212212211222211111111111111111111", "positions_angstrom": [[5.554, 1.892, 6.232], [6.562, 4.452, 5.724], [10.26, 9.547, 7.669], [0.335, 1.472, 8.788], [4.855, 10.169, 7.596], [3.696, 0.195, 5.256], [6.08, 1.562, 9.779], [0.95, 10.071, 5.342], [0.986, 8.522, 12.373], [6.982, 8.707, 7.697], [5.445, 3.518, 6.526], [8.522, 10.48, 15.777], [2.181, 1.667, 13.402], [2.313, 3.588, 6.16], [0.058, 5.784, 7.935], [3.583, 7.086, 9.598], [2.326, 5.67, 12.583], [0.138, 5.9, 6.32], [1.889, 1.726, 8.392], [3.61, 2.081, 12.654], [4.656, 7.613, 8.501], [0.404, 7.116, 10.142], [7.731, 9.646, 14.604], [7.88, 3.376, 9.367], [2.177, 0.62, 5.716], [10.296, 10.442, 8.998], [3.142, 3.349, 11.724], [4.708, 2.34, 13.826], [8.676, 0.557, 9.294], [8.821, 9.131, 5.638], [3.919, 3.954, 6.068], [5.776, 3.847, 8.116], [0.394, 7.495, 5.97], [2.238, 0.575, 7.324], [6.264, 9.827, 5.456], [4.653, 0.789, 10.091], [7.304, 8.705, 6.084], [0.775, 2.437, 13.68], [1.004, 5.901, 9.248], [1.126, 6.522, 14.845], [8.253, 10.146, 13.144], [6.684, 5.637, 10.193], [2.747, 8.269, 10.352], [1.865, 4.357, 11.756], [7.601, 5.665, 6.166], [6.919, 4.729, 8.92], [8.482, 1.245, 12.916], [4.243, 0.946, 11.675], [7.612, 5.646, 7.788], [2.496, 6.262, 8.718], [9.173, 5.46, 5.719], [10.048, 1.416, 13.368], [2.057, 3.175, 7.707], [10.387, 9.056, 6.126], [0.531, 9.742, 10.199], [5.102, 0.3, 6.112], [5.695, 5.899, 11.461], [5.566, 8.991, 8.462], [1.222, 4.653, 10.292], [1.181, 8.379, 10.813], [7.717, 1.808, 9.882], [7.103, 7.134, 5.629], [6.04, 7.227, 12.281], [1.957, 2.213, 5.293], [2.543, 6.121, 14.126], [1.336, 4.87, 5.81], [5.22, 9.718, 9.908], [6.493, 5.278, 17.744], [0.687, 3.68, 12.655], [6.114, 9.894, 14.658], [3.237, 1.409, 9.395], [8.123, 1.807, 11.476], [4.692, 4.734, 16.704], [8.094, 1.93, 20.094], [8.102, 4.31, 15.126], [1.195, 7.207, 22.212], [6.789, 8.019, 17.457], [8.065, 6.636, 19.987], [8.195, 5.842, 23.688], [9.945, 4.542, 23.317], [4.697, 1.958, 22.215], [4.697, 5.839, 23.684], [9.813, 5.892, 19.251], [6.592, 0.484, 17.614], [2.996, 2.892, 19.132], [8.251, 9.423, 17.594], [6.443, 9.791, 23.314], [6.448, 4.546, 23.315], [0.471, 2.936, 15.218], [6.375, 0.597, 19.577], [6.444, 8.318, 21.922], [1.674, 4.424, 19.39], [1.194, 1.956, 22.216], [8.199, 10.002, 19.503], [1.194, 8.647, 23.737], [8.193, 0.589, 23.692], [4.966, 8.07, 18.279], [10.122, 0.64, 19.565], [9.943, 9.793, 23.315], [2.946, 3.068, 21.931], [9.945, 3.068, 21.929], [8.192, 8.648, 23.734], [4.698, 3.398, 23.741], [1.406, 6.46, 17.843], [1.063, 9.733, 19.885], [4.938, 6.852, 20.009], [8.348, 4.195, 19.546], [4.692, 0.589, 23.687], [9.945, 8.318, 21.925], [2.945, 8.32, 21.925], [3.07, 0.99, 18.226], [8.194, 7.206, 22.21], [2.81, 6.082, 19.394], [9.483, 7.64, 17.971], [4.694, 7.207, 22.21], [2.946, 4.542, 23.317], [1.29, 1.806, 20.071], [1.196, 5.838, 23.685], [2.95, 8.367, 19.009], [6.403, 5.296, 19.712], [1.88, 8.97, 16.587], [4.469, 4.391, 19.368], [0.922, 8.411, 18.293], [4.295, 9.338, 16.822], [8.196, 3.399, 23.742], [10.204, 10.135, 17.824], [9.942, 5.79, 21.729], [4.676, 1.75, 20.1], [8.195, 1.956, 22.217], [9.393, 2.338, 18.261], [1.194, 3.396, 23.744], [2.938, 0.54, 21.73], [5.713, 3.053, 16.076], [2.945, 5.791, 21.731], [9.941, 0.54, 21.732], [3.052, 10.309, 19.765], [4.695, 8.647, 23.738], [6.442, 0.541, 21.731], [6.334, 3.772, 14.186], [5.048, 9.616, 19.668], [1.192, 0.588, 23.689], [6.447, 5.791, 21.727], [6.448, 3.069, 21.928], [2.944, 9.794, 23.315], [8.919, 2.496, 15.954], [3.052, 3.582, 17.243], [1.513, 8.792, 14.324], [3.197, 5.007, 15.109], [9.661, 5.023, 17.371], [5.83, 4.625, 12.463], [5.003, 0.917, 15.799], [5.565, 7.701, 14.225], [7.978, 6.157, 16.332], [3.988, 6.432, 17.593], [7.884, 8.047, 14.912], [0.963, 7.01, 20.102], [5.837, 5.668, 15.17], [3.072, 9.57, 16.257], [1.245, 4.809, 16.462], [3.072, 10.331, 15.128], [7.611, 2.067, 14.033], [3.362, 7.542, 14.105], [4.258, 6.1, 10.689], [8.62, 2.908, 19.24]]}, "structure_after_r2SCAN": {"cell_angstrom": [10.5, 10.5, 29.0], "elements": "O O O O O O O O O O Si O O Si O Si O Si Si Si O O Si O Si Si O O O O O O O O O Si Si Si Si O O O O Si Si Si Si O O O O O O Si O Si Si Si O Si Si O O O Si O O O O O O O Hf O O Hf O O O Hf Hf O Hf O Hf Hf Hf Hf O Hf O O Hf O O O Hf Hf Hf O O O O O O O O O O O O Hf Hf O Hf Hf O O O Hf O O Hf O O O O O Hf O O O O O O Hf O O Hf O O O O Hf Y O Y O O O Y Y Y O O O O B Y O O O O B", "tags": "00000010100110011001011100111000000101111111001101010010101110101011111111121122221111221121212211222221111222121122121111112121212212212211222211111111111111111111", "positions_angstrom": [[5.554, 1.892, 6.232], [6.562, 4.452, 5.724], [10.26, 9.547, 7.669], [0.335, 1.472, 8.788], [4.855, 10.169, 7.596], [3.696, 0.195, 5.256], [6.052, 1.564, 9.844], [0.95, 10.071, 5.342], [0.942, 8.55, 12.338], [6.982, 8.707, 7.697], [5.445, 3.518, 6.526], [8.518, 10.258, 15.648], [1.972, 1.622, 13.338], [2.313, 3.588, 6.16], [0.058, 5.784, 7.935], [3.572, 7.054, 9.57], [2.192, 5.653, 12.54], [0.138, 5.9, 6.32], [1.889, 1.726, 8.392], [3.434, 2.034, 12.612], [4.656, 7.613, 8.501], [0.402, 7.128, 10.128], [7.73, 9.442, 14.467], [7.865, 3.369, 9.384], [2.177, 0.62, 5.716], [10.296, 10.442, 8.998], [2.989, 3.306, 11.692], [4.534, 2.356, 13.758], [8.678, 0.563, 9.353], [8.821, 9.131, 5.638], [3.919, 3.954, 6.068], [5.776, 3.847, 8.116], [0.394, 7.495, 5.97], [2.238, 0.575, 7.324], [6.264, 9.827, 5.456], [4.621, 0.775, 10.103], [7.304, 8.705, 6.084], [0.638, 2.494, 13.704], [0.988, 5.909, 9.236], [1.012, 6.619, 14.779], [8.237, 10.083, 13.048], [6.685, 5.636, 10.186], [2.765, 8.226, 10.374], [1.734, 4.336, 11.723], [7.601, 5.665, 6.166], [6.919, 4.729, 8.92], [8.292, 1.202, 12.958], [4.115, 0.888, 11.674], [7.612, 5.646, 7.788], [2.468, 6.268, 8.684], [9.173, 5.46, 5.719], [9.778, 1.563, 13.606], [2.057, 3.175, 7.707], [10.387, 9.056, 6.126], [0.592, 9.754, 10.161], [5.102, 0.3, 6.112], [5.632, 5.86, 11.397], [5.566, 8.991, 8.462], [1.143, 4.639, 10.251], [1.192, 8.38, 10.791], [7.692, 1.812, 9.915], [7.103, 7.134, 5.629], [5.919, 7.23, 12.157], [1.957, 2.213, 5.293], [2.406, 6.168, 14.06], [1.336, 4.87, 5.81], [5.218, 9.717, 9.909], [6.372, 5.371, 17.661], [0.534, 3.666, 12.605], [6.121, 9.729, 14.546], [3.238, 1.411, 9.382], [8.062, 1.844, 11.529], [4.544, 4.832, 16.667], [7.98, 2.182, 19.978], [8.0, 4.144, 15.096], [1.065, 7.463, 22.107], [6.716, 8.162, 17.289], [7.919, 6.877, 19.901], [8.065, 6.097, 23.583], [9.815, 4.798, 23.212], [4.567, 2.214, 22.11], [4.567, 6.094, 23.579], [9.71, 6.154, 19.208], [6.651, 0.71, 17.474], [2.811, 3.117, 19.103], [8.196, 9.523, 17.586], [6.313, 10.046, 23.209], [6.318, 4.801, 23.21], [0.44, 3.032, 15.233], [6.312, 0.832, 19.443], [6.313, 8.574, 21.817], [1.508, 4.707, 19.3], [1.064, 2.212, 22.111], [8.095, 10.215, 19.464], [1.064, 8.903, 23.632], [8.063, 0.844, 23.586], [4.904, 8.265, 18.148], [10.03, 0.884, 19.477], [9.813, 10.048, 23.21], [2.816, 3.323, 21.826], [9.815, 3.324, 21.824], [8.062, 8.903, 23.629], [4.568, 3.654, 23.636], [1.377, 6.742, 17.711], [0.994, 10.006, 19.801], [4.838, 7.082, 19.891], [8.258, 4.436, 19.468], [4.561, 0.844, 23.582], [9.815, 8.573, 21.82], [2.815, 8.575, 21.82], [2.804, 1.216, 18.25], [8.064, 7.462, 22.105], [2.716, 6.326, 19.273], [9.449, 7.906, 18.018], [4.564, 7.462, 22.105], [2.816, 4.798, 23.212], [1.061, 2.15, 20.01], [1.066, 6.093, 23.58], [2.886, 8.575, 18.921], [6.293, 5.506, 19.621], [1.827, 9.268, 16.494], [4.326, 4.613, 19.286], [0.875, 8.678, 18.205], [4.225, 9.672, 16.831], [8.066, 3.655, 23.636], [10.098, 10.412, 17.727], [9.812, 6.045, 21.624], [4.559, 1.948, 19.991], [8.065, 2.211, 22.112], [9.28, 2.592, 18.135], [1.064, 3.652, 23.64], [2.807, 0.796, 21.625], [5.47, 3.125, 16.012], [2.815, 6.047, 21.626], [9.81, 0.796, 21.627], [3.025, 10.497, 19.7], [4.564, 8.902, 23.633], [6.312, 0.796, 21.626], [6.187, 3.762, 14.169], [5.027, 9.83, 19.524], [1.062, 0.843, 23.584], [6.316, 6.046, 21.622], [6.318, 3.325, 21.823], [2.813, 10.049, 23.21], [8.886, 2.314, 15.842], [2.867, 3.79, 17.232], [1.489, 8.885, 14.255], [3.081, 5.092, 15.064], [9.563, 5.335, 17.339], [5.761, 4.61, 12.423], [5.133, 0.928, 15.536], [5.443, 7.65, 14.091], [7.846, 6.105, 16.168], [3.945, 6.642, 17.449], [7.846, 7.841, 14.659], [0.876, 7.271, 20.005], [5.758, 5.65, 15.079], [3.046, 9.791, 16.145], [1.088, 4.987, 16.452], [3.152, 10.357, 14.917], [7.281, 1.86, 14.09], [3.255, 7.566, 14.002], [4.206, 5.987, 10.606], [8.521, 3.16, 19.122]]}, "run_times": ["melt and quench of 2 cells with the learned potential PET-MAD, 64 runs (164 atoms): 1,966 to 5,581 s each on 4 vCPUs (AMD EPYC, Intel Xeon).", "r²SCAN relaxation, 127 runs (164 atoms): 121 to 955 s each on 16 vCPUs (AMD EPYC, Intel Xeon).", "HSE06 single point, 4 runs (164 atoms): 541 to 671 s each on 16 vCPUs (AMD EPYC)."]}